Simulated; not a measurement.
{"formula": "Rb2LiEuBr6", "space_group": "Fm-3m", "property": "band gap", "method": {"name": "HSE06, without phonons or spin–orbit coupling", "program": "dft", "known_error": "We have no test on trivalent europium, whose empty 4f level may set the gap, and in our tests on three chalcogenides of divalent europium, whose gaps start from 4f levels, HSE06 was 1 to 1.5 eV narrower than the measured gap."}, "notes": ["Whether the gap is direct is judged in the zone of the magnetic cell, which is twice as large as the crystal's primitive cell and folds its bands.", "HSE06 with spin–orbit coupling isn't set up here for magnets.", "Spin–orbit coupling, which is left out, splits a partly filled f shell, and may change this gap markedly.", "The remaining notes are on the crystal's structure and ground state.", "r²SCAN puts Eu's filled 4f levels too high, which narrows the gap of a compound of divalent Eu or closes it, and its volume can be 5% too small. It also binds trivalent Eu too weakly, by about 0.6 eV for each Eu atom beyond its usual error, in our test against measurement.", "r²SCAN+rVV10 can choose the wrong magnetic order, or give one to a crystal that really has none."], "caution": "The crystal's structure or ground state is in some doubt; see the notes after the results.", "values": {"band_gap_eV": 1.45, "gap_type": "indirect, but nearly direct", "least_direct_gap_eV": 1.47, "band_gap_with_spin_orbit_eV": null}, "structure": {"cell": {"a": 10.948}, "sites": [["Rb", "8c", 0.25, 0.25, 0.25], ["Li", "4a", 0, 0, 0], ["Eu", "4b", 0.5, 0.5, 0.5], ["Br", "24e", 0.2429, 0, 0]], "relaxed_in": "r²SCAN+rVV10", "starting_structure": "a guess, made by putting other elements into another crystal's structure, and relaxing or resizing it with learned potentials"}, "ground_state": {"method": "r²SCAN+rVV10", "program": "dft", "energy_above_hull_meV_per_atom": 38, "band_gap_eV": 0.18, "magnetic_order": "antiferromagnetic", "kind_of_order_is_decided_in_this_method": false}, "notes_on_the_results": {"notes": ["The remaining notes are on the crystal's structure and ground state.", "Its Eu has a moment of about 6 μB, which marks it as trivalent, or nearly so. The real trivalent ion has no moment in its ground state, since its orbital moment, which is left out here, cancels its spin. r²SCAN+rVV10 also puts its one empty majority-spin 4f level at or just above the Fermi level, which closes any real gap or makes it far too narrow.", "The magnetic order is undecided, since the lowest states are too close to rank with confidence. The spins lie 7.7 Å or more apart and hardly couple, so they would be paramagnetic at all but the lowest temperatures.", "A distortion to a lower symmetry strains the crystal by up to 1.6% and shifts atoms by up to 0.02 Å, which is averaged out in the structure that is given."]}, "run_times": {"this_property": ["HSE06 single point with band energies (20 atoms, 16 k-points, bands at 4 k-points, spin-polarised): 89 s on 16 vCPUs (Intel Xeon)."]}}